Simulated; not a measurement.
{"formula": "AgPS3", "space_group": "C2/m", "property": "refractive index and optical absorption", "method": {"name": "r²SCAN by independent particles, moved to HSE06's gap, without excitons, local fields, phonons or spin–orbit coupling", "program": "dft", "known_error": "In our tests on 54 crystals with direct gaps over 1.2 eV, it missed the refractive index measured below the gap by 3% on average, while Abbe numbers were about a quarter too high, and absorption near the edge was often only half the measured."}, "notes": ["Local fields, which are strong in a molecule or a molecular ion, would lower the index most along its bonds, and can halve the birefringence.", "The onsets share the error of HSE06's gap. In our tests on 80 compounds of Cu or Ag, HSE06 missed the measured gap by 0.35 eV on average, and was usually too narrow.", "Coordinates of k are in the reciprocal axes of the conventional cell.", "The remaining notes are on the crystal's structure and ground state.", "r²SCAN puts Cu's and Ag's filled d levels too high, so such a compound's gap is typically 0.6 to 1.1 eV too narrow, and can close."], "values": {"refractive_index_at_long_wavelengths": 2.4, "electronic_permittivity": 5.76, "refractive_index_at_589_nm": 2.56, "refractive_index_at_589_nm_by_polarisation": {"along b": 2.41, "along c": 2.56, "perpendicular to the bc plane": 2.7}, "birefringence_at_long_wavelengths": 0.222, "birefringence_at_589_nm": 0.291, "abbe_number": null, "onset_of_direct_absorption_at_1_per_μm_eV": 2.67, "onset_above_band_gap_eV": 0.33, "onset_of_direct_absorption_at_10_per_μm_eV": 3.42, "direct_absorption_at_589_nm_per_μm": 0, "efficiency_of_an_ideal_solar_cell_0.5_μm_thick_by_direct_absorption_percent": 7.9}, "structure": {"cell": {"a": 11.251, "b": 7.016, "c": 7.069, "beta": 127.06}, "sites": [["Ag", "4g", 0, 0.2297, 0], ["P", "4i", 0.1524, 0, 0.7161], ["S", "4h", 0, 0.2216, 0.5], ["S", "4i", 0.2, 0, 1.0396], ["S", "4i", 0.3228, 0, 0.6987]], "relaxed_in": "r²SCAN", "starting_structure": "a calculated one from the Alexandria database"}, "ground_state": {"method": "r²SCAN", "program": "dft", "energy_above_hull_meV_per_atom": 6, "magnetic_order": "none"}, "notes_on_the_results": {"notes": ["Every transition is moved up by 0.77 eV, which makes the least direct gap 2.67 eV, as in HSE06. The band gap in HSE06 is 2.34 eV, and without phonons nothing is absorbed between the two.", "The transition across r²SCAN's least direct gap, at a point near k = (0.43, 0, −0.12), is weak: its Kane energy 2|p|²/m is 0.42 eV, as a mean over polarisations. The first transition at that point whose mean Kane energy is 1 eV or more lies 2.21 eV higher.", "The polarisations' onsets lie close together: their spread, from where one reaches 1 per μm to where all do, is 0.04 eV.", "Up to 10 eV, the mean ε₂, smoothed by 0.1 eV, has peaks of 6.3 at 6.1 eV, 8.1 at 8.8 eV and 8.6 at 9.6 eV.", "The mean index rises by 0.2010 from 656 to 486 nm, for an Abbe number of 7.8, which doesn't count, since the crystal absorbs at or near those wavelengths.", "Sunlight (AM1.5G) offers 8.3 mA/cm² above the band gap of 2.34 eV, of which a film 500 nm thick on a mirror, with no reflection at its front, absorbs 4.2 by direct transitions. With only the radiative loss of a perfect absorber with that gap, a film's efficiency would be 7.9%. With so indirect a gap a real film also absorbs with a phonon's help, as silicon does, and could be far more efficient."]}, "run_times": {"this_property": ["HSE06 single point with band energies (10 atoms, 48 k-points, bands at 6 k-points): 19 s on 16 vCPUs (AMD EPYC).", "r²SCAN single point with independent-particle optics (10 atoms, 72 k-points, 36-point k-mesh for the optics, 85 bands, k·p interpolation between the k-points): 42 s on 4 vCPUs (Intel Xeon).", "r²SCAN single point with independent-particle optics (10 atoms, 72 k-points, 1 k-point for the optics, 18 empty bands): 15 s on 4 vCPUs (Intel Xeon).", "Together these used 8.9 vCPU-minutes."]}}